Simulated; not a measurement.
{"formula": "K2BaI4", "space_group": "C2/m", "property": "spin–orbit splittings at the band edges", "method": {"name": "r²SCAN with spin–orbit coupling", "program": "dft", "known_error": "In our tests on 11 semiconductors with no atom heavier than tellurium, r²SCAN's split-off energies were typically 5% under the measured ones (in Carrier and Wei, arXiv:cond-mat/0403409), while its gaps are usually too narrow, and its spin splittings have had only one test against measurement (Sakano et al., arXiv:1205.3005)."}, "notes": ["The bands, and so the gap, were made self-consistent with spin–orbit coupling, with no atom moved.", "The crystal has an inversion, which with time reversal keeps every level twofold, so no band's spins are split.", "Coordinates of k are in the reciprocal axes of the conventional cell.", "The remaining notes are on the crystal's structure and ground state.", "The gap of a halide in r²SCAN+rVV10 is typically 25 to 35% too narrow, by our tests.", "With spin–orbit coupling a gap in r²SCAN+rVV10 is usually too narrow, so it needn't be nearer the real one than the gap without."], "structure": {"cell": {"a": 16.835, "b": 5.012, "c": 8.989, "beta": 115.5}, "sites": [["K", "4i", 0.2929, 0, 0.3101], ["Ba", "2a", 0, 0, 0], ["I", "4i", 0.1108, 0, 0.4139], ["I", "4i", 0.3533, 0, 0.9804]], "relaxed_in": "r²SCAN+rVV10", "starting_structure": "a calculated one from the Alexandria database"}, "values": {"r²SCAN_gap_without_the_coupling_eV": 3.96, "r²SCAN_gap_with_the_coupling_eV": 3.71, "valence_top_at": "Γ", "conduction_bottom_at": "zone-boundary point k = (1, 0, 0)", "valence_spin_splitting_meV": 0, "valence_spin_splitting_coefficient_α_eV_Å": 0, "conduction_spin_splitting_meV": 0, "conduction_spin_splitting_coefficient_α_eV_Å": 0}, "ground_state": {"method": "r²SCAN+rVV10", "program": "dft", "energy_above_hull_meV_per_atom": 78, "magnetic_order": "none"}, "notes_on_the_results": {"notes": ["Without the coupling, neither edge is a threefold level that lies clear of the other bands, so no split-off energy is given."]}, "run_times": {"this_property": ["r²SCAN single point, 2 runs (7 atoms): 8 s (36 k-points) and 21 s (120 k-points) on 4 vCPUs (Intel Xeon).", "r²SCAN single point with band energies, 2 runs (7 atoms, 36 k-points): 19 s (bands at 35 k-points) and 24 s (bands at 86 k-points) on 4 vCPUs (Intel Xeon).", "r²SCAN+SOC single point with band energies (7 atoms, 36 k-points, with a search for the band edges over many further k-points): 15 s on 16 vCPUs (Intel Xeon).", "Together these used 8.8 vCPU-minutes."]}}